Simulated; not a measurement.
{"formula": "Ti3O5(OH)2", "space_group": "C2/m", "property": "relaxed structure and ground state", "method": {"name": "vdW-DF3-opt2", "program": "VASP 6.6.1", "in_general": "The crystal is relaxed with density functional theory in VASP, a plane-wave PAW code, using vdW-DF3-opt2, a nonlocal van der Waals functional, with spin. DFT starts from a learned potential's guess (PET-MAD or PET-OMat) where that lies near the starting structure, and from the starting structure too where the guess goes far. A few collinear magnetic orders are tried wherever a moment survives, and the relaxation keeps the starting symmetry unless such an order lowers it. All this is at 0 K, for perfectly ordered crystals, without zero-point energy, spin–orbit coupling or a Hubbard U. VASP gives the energies, forces and stresses, and our own optimiser moves the atoms and the cell, with the stress corrected for the finite cutoff."}, "values": {"volume_Å3_per_atom": 11.56, "density_g_per_cm3": 3.08, "formation_energy_eV_per_atom": -2.632, "band_gap_eV": 3.1, "least_direct_gap_eV": 3.14, "magnetic_order": "none"}, "structure": {"cell": {"a": 15.915, "b": 3.736, "c": 9.436, "beta": 98.61}, "sites": [["Ti", "4i", 0.1233, 0, 0.3476], ["Ti", "4i", 0.1739, 0, 0.0163], ["Ti", "4i", 0.229, 0, 0.7162], ["O", "4i", 0.0139, 0, 0.3562], ["O", "4i", 0.0786, 0, 0.1146], ["O", "4i", 0.1333, 0, 0.8306], ["O", "4i", 0.1704, 0, 0.544], ["O", "4i", 0.2392, 0, 0.2436], ["O", "4i", 0.2934, 0, 0.9551], ["O", "4i", 0.3466, 0, 0.6711], ["H", "4i", 0.0168, 0, 0.1023], ["H", "4i", 0.0442, 0, 0.6992]], "relaxed_in": "vdW-DF3-opt2", "starting_structure": "a calculated one from the Materials Project", "before_relaxation": {"space_group": "C2/m", "cell": {"a": 16.74, "b": 3.778, "c": 9.507, "beta": 100.28}, "sites": [["Ti", "4i", 0.1271, 0, 0.3397], ["Ti", "4i", 0.1771, 0, 0.007], ["Ti", "4i", 0.2311, 0, 0.7113], ["O", "4i", 0.0217, 0, 0.3448], ["O", "4i", 0.0868, 0, 0.1059], ["O", "4i", 0.1393, 0, 0.8204], ["O", "4i", 0.1746, 0, 0.5368], ["O", "4i", 0.2386, 0, 0.2476], ["O", "4i", 0.2925, 0, 0.9601], ["O", "4i", 0.3452, 0, 0.6755], ["H", "4i", 0.0282, 0, 0.0948], ["H", "4i", 0.037, 0, 0.6942]]}}, "notes_on_the_results": {"notes": ["Relaxed Ti₃O₅(OH)₂: space group C2/m, 24 atoms in the primitive cell, 11.56 Å³ per atom, 3.08 g/cm³", "Neighbours: Ti1 has 6 O (4 at 1.75 to 1.94 and 2 at 2.21 to 2.22 Å) [TiO₆ octahedron, uneven bonds, angles 74 to 105°]. Ti2 has 6 O at 1.77 to 2.24 Å [TiO₆ octahedron, uneven bonds, angles 78 to 106°]. Ti3 has 6 O (5 at 1.75 to 1.99 and 1 at 2.33 Å) [TiO₆ octahedron, uneven bonds, angles 75 to 105°]. O1 has 1 H at 0.99 Å and 1 Ti at 1.75 Å. O2 has 1 H at 0.97 Å and 2 Ti at 1.89 and 2.21 Å (Ti–O–Ti 109°). O3 has 1 H at 1.74 Å on another atom and 2 Ti at 1.77 and 1.99 Å (Ti–O–Ti 110°). O4 has 2 Ti at 1.75 and 1.89 Å (171° apart). O5 has 4 Ti (2 at 1.96, 1 at 2.22 and 1 at 2.24 Å, the nearest two 145° apart). O6 has 4 Ti (2 at 1.95, 1 at 2.07 and 1 at 2.33 Å). O7 has 3 Ti (2 at 1.94 and 1 at 1.98 Å). H1 has 1 O at 0.97 Å, and faces 1 O at 2.36 Å (O–H···O 128°). H2 has 1 O at 0.99 Å, and faces 1 O at 1.74 Å (O–H···O 167°). The shortest Ti–Ti distance is 3.09 Å.", "The strongest bonds, judged by their lengths, form layers, and the shortest contact between those is O–H at 1.74 Å. Between atoms other than H it is O–O at 2.71 Å.", "DFT ends in this structure both from the starting structure and from a learned potential's guess.", "Formation energy: −2.632 eV per atom, from ω-Ti (space group P6/mmm; vdW-DF3-opt2 puts this form 12 meV per atom lower than hcp Ti), O₂ molecules and H₂ molecules.", "Magnetism: no moments survive from a start with parallel spins.", "Band gap (vdW-DF3-opt2): 3.10 eV, indirect, from a point near k = (0.17, 0.13, 0.2) to the zone-boundary point k = (1, 0, 0). The least direct gap is 3.14 eV, at a point near k = (0.3, 0, 0.2). Here k is in the reciprocal axes of the conventional cell."]}, "run_times": {"this_calculation": ["VASP, vdW-DF3-opt2 single point, 2 runs (24 atoms, 25 k-points, spin-polarised, light settings): 85 s to 1.9 min each on 32 vCPUs (Intel Xeon).", "The learned potential PET-OMat, finite-difference Hessian to precondition DFT's relaxation, 3 runs (24 atoms): 11 to 12 s each on 4 vCPUs, summing to 34 s.", "VASP, vdW-DF3-opt2 relaxation, 3 runs (24 atoms): from 4.9 min (25 k-points, 6 steps) to 6.3 min (80 k-points, 3 steps) on 32 vCPUs, summing to 17 min.", "VASP, vdW-DF3-opt2 single point with band energies (24 atoms, 36 k-points, bands at 150 k-points): 7.0 min on 32 vCPUs (Intel Xeon).", "Together these used 15 vCPU-hours."]}}